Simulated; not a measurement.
{"material": "amorphous HfO₂", "defect": "interstitial C", "method": "These results are calculated by density functional theory, in the hybrid HSE06 unless a key names another functional. The film is modelled by 6 periodic cells, with no surface, which were chosen from 12 for a low energy and a wide gap. First the learned potential PET-MAD-S 1.6 quenched them from the melt at about 70 K/ps, with springs to keep hot anions from pairing. r²SCAN then aged each by keeping whichever of over 100 local disturbances lowered it, and r²SCAN+rVV10 relaxed it to zero stress. Plain r²SCAN then relaxed its atoms once more. Each site is a random hollow of a cell. The film only relaxes about the defect, and isn't melted or annealed with it, so an impurity that was there during growth may be bonded otherwise. The search can move the defect by a bond or more, and to another place at each charge. Our plane-wave PAW DFT code relaxed each charge at fixed volume and spin, first in r²SCAN (500 eV) from distorted starts and from the neighbouring charges' structures, and then in HSE06 (450 eV) from the best of those, at Γ. Spin–orbit coupling and zero-point motion are left out. Charged cells have Kumagai and Oba's correction, and vertical levels that of Gake et al., both in our own code, with the film's dielectric constants from perturbation theory in r²SCAN, at Γ in one to three of its cells.", "known_error": "In our tests, mostly on vacancies, H and main-group guests in oxides and nitrides, a site's thermodynamic level in HSE06 moved by 0.05 eV in VASP at the same structures (root mean square), by 0.2 in a cell four times as large, and by 0.2 with 60% more starts, which moved a mean of six sites by 0.1. Most hardly moved, and a few by 1 eV or more. Those starts moved HSE06's vertical levels by 0.4 eV, and formation energies in both HSE06 and r²SCAN by 0.2, apart from two sites in Si₃N₄. Where we compared them, HSE06's gaps of such cells lay from about 1.5 eV under measured ones (SiO₂ and AlN) to about 1 over (Nb₂O₅), so whether a level near an edge is in a real film's gap isn't settled.", "check_against_measurements": "In HSE06, eleven vertical levels in amorphous oxides were 0.9 eV from measured absorption, photoemission and detrapping energies (root mean square), which misses our bar of 0.6, though an absorption also has the attraction that these leave out. The error in a change was 1.2 eV, against 2.1 for predicting none. HSE06's thermodynamic levels in two silicate glasses failed against redox potentials in melts: under 80% of pairs were in order, and changes were worse than predicting none. A melt compensates each charge and these cells don't, and the errors follow the defect's charge, by about 1 eV for each unit.", "definitions": "A level is the Fermi level at which two relaxed charges are equal in energy, whatever barrier lies between them. A vertical level keeps the atoms of its first charge, and has no attraction between electron and hole. Each method's edges are its own highest filled and lowest empty levels of the same cell with nothing added. They can be tail states, and they and the film's own traps can lie on the miscoordinated atoms that a fast quench leaves. U is the level at which a charge gains an electron less that at which it loses one. It is given only at sites where every carrier is on or beside the defect, and the spin on the C changes in both steps with no bond between anions made or broken, so its mean needn't be the difference of the mean levels. A carrier counts as spread if under about half of it lies in a sphere of 15 atoms' volume. So small a cell can't hold a shallow, hydrogen-like state. A state with no unpaired electron is spin-restricted. Each method has its own state of each charge, which is the lowest that it found, except that one with a spread carrier has to be 0.7 eV lower to count, and one with a carrier trapped elsewhere 0.5 eV. Charges that weren't tried can be lower, as the film itself can trap further carriers. A bond is any contact within 0.45 Å of the covalent radii's sum that no third atom bridges at over 80°. Formation energies have the Fermi level at the method's own valence edge, and exchange atoms with graphite. They leave out what the glass itself gained, where undoing the defect shows a gain. If the C held all the change, its formal valence would be the charge. An atom's spin or share is that in its Voronoi cell.", "charges_tried": ["+4", "+3", "+2", "+1", "0", "−1", "−2", "−3", "−4"], "site": "5 of 6", "place_angstrom": [6.81, 6.56, 2.81], "the_host_cells_atoms_by_number_of_bonds_in_r2scan": {"Hf": {"5": 1, "6": 17, "7": 16, "8": 1, "9": 1}, "O": {"2": 2, "3": 48, "4": 22}}, "structure_before_relaxing_made_from_the_r2scan_host": {"lattice_angstrom": [[11.121, 0.202, -0.323], [0.203, 11.042, -0.149], [-0.323, -0.149, 10.817]], "positions_angstrom": {"Hf1": [4.98, 5.27, 3.17], "Hf2": [10.66, 5.91, 9.07], "Hf3": [10.78, 9.32, 4.62], "Hf4": [8.72, 0.39, 9.89], "Hf5": [2.32, 7.56, 9.04], "Hf6": [1.1, 0.61, 3.82], "Hf7": [5.89, 2.84, 9.09], "Hf8": [9.4, 3.11, 7.99], "Hf9": [2.0, 3.44, 8.98], "Hf10": [10.93, 4.09, 4.29], "Hf11": [3.6, 10.79, 1.56], "Hf12": [7.27, 9.58, 3.83], "Hf13": [7.41, 6.51, 8.43], "Hf14": [3.95, 2.83, 0.96], "Hf15": [3.06, 3.45, 5.33], "Hf16": [5.07, 8.08, 0.46], "Hf17": [4.77, 7.04, 6.09], "Hf18": [9.9, 5.91, 1.85], "Hf19": [1.32, 6.04, 6.31], "Hf20": [1.15, 1.34, 0.29], "Hf21": [9.69, 2.65, 1.61], "Hf22": [2.74, 8.35, 3.7], "Hf23": [10.43, 8.99, 8.41], "Hf24": [6.66, 0.23, 1.15], "Hf25": [2.11, 5.66, 0.87], "Hf26": [8.87, 1.4, 5.24], "Hf27": [3.83, 10.67, 5.91], "Hf28": [0.79, 0.04, 7.75], "Hf29": [7.2, 9.42, 6.94], "Hf30": [5.41, 1.33, 4.02], "Hf31": [8.52, 8.48, 0.38], "Hf32": [6.93, 5.32, 0.62], "Hf33": [4.43, 10.72, 9.2], "Hf34": [6.43, 3.91, 5.71], "Hf35": [0.59, 8.79, 1.26], "Hf36": [8.18, 6.65, 5.09], "O37": [8.67, 4.35, 1.07], "O38": [10.14, 7.97, 1.64], "O39": [5.57, 1.1, 10.1], "O40": [9.6, 5.77, 3.84], "O41": [1.12, 7.64, 5.08], "O42": [0.56, 7.69, 10.29], "O43": [5.56, 6.47, 1.66], "O44": [5.19, 10.17, 0.38], "O45": [9.01, 8.42, 4.2], "O46": [1.25, 2.38, 4.8], "O47": [3.94, 3.25, 9.78], "O48": [5.96, 7.8, 7.59], "O49": [0.91, 9.47, 3.23], "O50": [6.46, 4.76, 9.46], "O51": [1.7, 5.43, 9.55], "O52": [2.92, 0.15, 7.9], "O53": [0.31, 6.98, 7.92], "O54": [10.58, -0.02, 9.11], "O55": [3.12, 10.57, 3.61], "O56": [3.07, 6.75, 7.3], "O57": [9.07, 7.45, 9.44], "O58": [3.5, 6.95, 0.02], "O59": [9.49, 2.67, 3.74], "O60": [3.82, 1.52, 5.39], "O61": [0.0, 3.83, 8.78], "O62": [4.81, 3.33, 3.99], "O63": [5.56, 10.47, 4.6], "O64": [1.73, 7.18, 2.15], "O65": [0.06, 5.55, 0.54], "O66": [4.97, 1.23, 2.02], "O67": [7.13, 9.21, 1.81], "O68": [4.55, 5.03, 5.66], "O69": [10.21, 1.58, 6.78], "O70": [8.44, 3.38, 6.28], "O71": [6.57, 8.01, 5.03], "O72": [6.51, 7.24, 10.26], "O73": [10.36, 2.31, -0.39], "O74": [5.53, 10.49, 7.42], "O75": [10.8, 5.14, 6.0], "O76": [7.87, 2.03, 8.84], "O77": [2.0, 3.34, 0.27], "O78": [7.16, 0.42, 3.14], "O79": [8.53, 7.67, 6.91], "O80": [7.39, 10.06, 10.35], "O81": [1.75, 4.89, 4.66], "O82": [3.7, 8.69, 5.56], "O83": [8.36, -1.0, 8.35], "O84": [6.99, 5.67, 6.59], "O85": [2.42, 1.56, 2.18], "O86": [3.38, 4.58, 2.01], "O87": [4.05, 6.82, 4.01], "O88": [1.18, 1.61, 9.02], "O89": [6.84, 5.29, 4.09], "O90": [5.77, 3.83, 1.31], "O91": [3.92, 8.78, 2.04], "O92": [2.39, 3.99, 7.09], "O93": [8.87, 5.04, 8.53], "O94": [8.27, 1.39, 0.86], "O95": [10.12, 9.84, -0.04], "O96": [8.08, 10.58, 5.48], "O97": [11.11, 1.24, 1.8], "O98": [1.44, 9.28, 8.47], "O99": [1.82, 10.35, 0.72], "O100": [5.49, 3.0, 7.24], "O101": [10.67, 9.74, 6.53], "O102": [1.69, 10.79, 5.66], "O103": [6.91, 2.06, 5.01], "O104": [10.45, 11.26, 4.11], "O105": [3.31, 0.96, -0.1], "O106": [8.13, 6.72, 1.45], "O107": [3.96, 8.71, 9.39], "O108": [11.02, 4.19, 2.27], "C109": [6.81, 6.56, 2.81]}}, "gap_in_hse06_ev": 5.72, "gap_in_r2scan_ev": 4.56, "levels": [{"charges": "+4/+3", "above_valence_edge_in_hse06_ev": 3.95, "below_conduction_edge_in_hse06_ev": 1.77, "above_valence_edge_in_r2scan_ev": 3.04}, {"charges": "+3/+2", "above_valence_edge_in_hse06_ev": 2.04, "below_conduction_edge_in_hse06_ev": 3.68, "above_valence_edge_in_r2scan_ev": 1.21}, {"charges": "+2/+1", "above_valence_edge_in_hse06_ev": 3.47, "below_conduction_edge_in_hse06_ev": 2.25, "above_valence_edge_in_r2scan_ev": 2.61}, {"charges": "+1/0", "above_valence_edge_in_hse06_ev": 3.68, "below_conduction_edge_in_hse06_ev": 2.03, "above_valence_edge_in_r2scan_ev": 2.83}, {"charges": "0/−1", "above_valence_edge_in_hse06_ev": 3.57, "below_conduction_edge_in_hse06_ev": 2.15, "above_valence_edge_in_r2scan_ev": 2.71}, {"charges": "−1/−2", "above_valence_edge_in_hse06_ev": 3.81, "below_conduction_edge_in_hse06_ev": 1.9, "above_valence_edge_in_r2scan_ev": 3.01}, {"charges": "−2/−3", "above_valence_edge_in_hse06_ev": 5.12, "below_conduction_edge_in_hse06_ev": 0.6, "above_valence_edge_in_r2scan_ev": 4.13}, {"charges": "−3/−4", "above_valence_edge_in_hse06_ev": 4.01, "below_conduction_edge_in_hse06_ev": 1.71, "above_valence_edge_in_r2scan_ev": 3.25}, {"charges": "+4/+2", "above_valence_edge_in_hse06_ev": 2.99, "below_conduction_edge_in_hse06_ev": 2.72, "above_valence_edge_in_r2scan_ev": 2.12}, {"charges": "+1/−1", "above_valence_edge_in_hse06_ev": 3.63, "below_conduction_edge_in_hse06_ev": 2.09, "above_valence_edge_in_r2scan_ev": 2.77}, {"charges": "−2/−4", "above_valence_edge_in_hse06_ev": 4.56, "below_conduction_edge_in_hse06_ev": 1.15, "above_valence_edge_in_r2scan_ev": 3.69}], "vertical_levels": [{"from_charge": "+3", "to_charge": "+4", "above_valence_edge_in_hse06_ev": 0.66, "below_conduction_edge_in_hse06_ev": 5.05}, {"from_charge": "+3", "to_charge": "+2", "above_valence_edge_in_hse06_ev": 4.08, "below_conduction_edge_in_hse06_ev": 1.64}, {"from_charge": "+2", "to_charge": "+3", "above_valence_edge_in_hse06_ev": -0.32, "below_conduction_edge_in_hse06_ev": 6.03, "notes_on_hse06": ["Here it lies within the valence band."]}, {"from_charge": "+2", "to_charge": "+1", "above_valence_edge_in_hse06_ev": 5.03, "below_conduction_edge_in_hse06_ev": 0.69}, {"from_charge": "+1", "to_charge": "+2", "above_valence_edge_in_hse06_ev": 2.07, "below_conduction_edge_in_hse06_ev": 3.64}, {"from_charge": "+1", "to_charge": "0", "above_valence_edge_in_hse06_ev": 5.11, "below_conduction_edge_in_hse06_ev": 0.61}, {"from_charge": "0", "to_charge": "+1", "above_valence_edge_in_hse06_ev": 1.57, "below_conduction_edge_in_hse06_ev": 4.15}, {"from_charge": "0", "to_charge": "−1", "above_valence_edge_in_hse06_ev": 5.18, "below_conduction_edge_in_hse06_ev": 0.54}, {"from_charge": "−1", "to_charge": "0", "above_valence_edge_in_hse06_ev": 2.17, "below_conduction_edge_in_hse06_ev": 3.54}, {"from_charge": "−1", "to_charge": "−2", "above_valence_edge_in_hse06_ev": 4.83, "below_conduction_edge_in_hse06_ev": 0.89}, {"from_charge": "−2", "to_charge": "−1", "above_valence_edge_in_hse06_ev": 2.75, "below_conduction_edge_in_hse06_ev": 2.97}, {"from_charge": "−3", "to_charge": "−2", "above_valence_edge_in_hse06_ev": 2.58, "below_conduction_edge_in_hse06_ev": 3.13}, {"from_charge": "−3", "to_charge": "−4", "above_valence_edge_in_hse06_ev": 5.57, "below_conduction_edge_in_hse06_ev": 0.15}, {"from_charge": "−4", "to_charge": "−3", "above_valence_edge_in_hse06_ev": 2.75, "below_conduction_edge_in_hse06_ev": 2.96}], "u_by_charge_in_hse06_ev": {"+3": -1.91, "+2": 1.43, "+1": 0.22, "0": -0.11, "−1": 0.24, "−2": 1.3, "−3": -1.11}, "states_in_hse06": [{"charge": "+4", "unpaired_electrons": 0, "lowest_of_the_charges_tried_at_fermi_levels": "below 2.99 eV", "formation_energy_in_r2scan_ev": -5.4, "correction_included_in_hse06_ev": 1.48, "bonds_of_the_added_C": "O at 1.26, O at 1.27, O at 1.27 Å", "unpaired_electrons_tried_in_either_method": [0], "starts": {"HSE06": 1, "r²SCAN": 12}, "largest_force_ev_per_angstrom": 0.02, "relaxed_positions_of_atoms_that_moved_over_0.15_angstrom": {"Hf1": [4.72, 5.3, 3.22], "Hf2": [10.74, 5.89, 8.89], "Hf3": [10.92, 9.45, 4.71], "Hf6": [0.98, 0.57, 3.65], "Hf7": [6.03, 2.89, 9.24], "Hf8": [9.83, 2.93, 8.08], "Hf9": [2.09, 3.46, 8.71], "Hf10": [10.58, 4.02, 4.62], "Hf13": [7.56, 6.4, 8.62], "Hf14": [4.02, 2.71, 0.64], "Hf15": [2.74, 3.21, 5.14], "Hf17": [4.96, 7.14, 6.17], "Hf18": [10.33, 6.0, 1.54], "Hf21": [9.58, 2.81, 1.56], "Hf25": [2.19, 5.5, 0.66], "Hf30": [5.39, 1.48, 4.06], "Hf31": [8.49, 8.66, 0.35], "Hf34": [6.87, 4.03, 5.97], "Hf36": [8.67, 6.97, 5.51], "O37": [8.83, 4.65, 0.8], "O38": [9.93, 7.97, 1.58], "O40": [8.22, 5.11, 4.4], "O45": [9.16, 8.55, 4.3], "O46": [0.96, 2.24, 4.83], "O47": [3.93, 3.05, 9.45], "O48": [6.11, 7.7, 7.75], "O51": [1.78, 5.37, 9.38], "O57": [9.14, 7.3, 9.6], "O59": [9.35, 2.63, 3.62], "O61": [0.18, 4.14, 7.89], "O62": [4.39, 3.4, 3.94], "O64": [1.22, 6.75, 1.98], "O65": [0.16, 5.13, 0.28], "O68": [5.55, 5.46, 5.17], "O69": [10.22, 1.41, 6.71], "O70": [8.95, 3.37, 6.15], "O71": [6.74, 8.17, 5.27], "O72": [6.67, 7.19, 10.59], "O73": [10.35, 2.48, -0.51], "O75": [10.4, 5.96, 5.4], "O77": [2.08, 3.32, 0.07], "O79": [8.8, 7.92, 7.22], "O80": [7.42, 10.2, 10.41], "O81": [1.38, 4.71, 4.83], "O82": [3.93, 8.71, 5.44], "O84": [7.51, 5.78, 6.72], "O85": [2.28, 1.51, 2.13], "O86": [3.56, 4.5, 1.73], "O87": [3.55, 6.59, 4.07], "O88": [0.87, 1.84, 8.82], "O89": [6.84, 4.53, 2.82], "O90": [5.92, 3.59, 0.54], "O91": [3.68, 8.68, 1.99], "O92": [2.76, 4.0, 6.9], "O93": [9.05, 4.86, 8.6], "O94": [8.2, 1.57, 0.83], "O97": [10.99, 1.4, 1.66], "O100": [5.78, 3.33, 7.37], "O102": [1.64, 10.61, 5.61], "O103": [6.9, 2.25, 5.04], "O105": [3.19, 0.88, -0.16], "O106": [8.18, 6.27, 2.55], "O108": [10.68, 4.46, 2.67], "C109": [7.75, 5.31, 3.24]}}, {"charge": "+3", "unpaired_electrons": 1, "carriers": "on or beside the defect", "formation_energy_in_r2scan_ev": -2.36, "correction_included_in_hse06_ev": 0.99, "bonds_of_the_added_C": "O at 1.33, O at 1.34, O at 1.35 Å", "atoms_with_most_spin": [{"atom": "C109", "spin": 0.51}, {"atom": "O89", "spin": 0.12, "from_the_added_atom_angstrom": 1.3, "bonds": "C at 1.33, Hf at 2.16, Hf at 2.51 Å"}, {"atom": "O40", "spin": 0.1, "from_the_added_atom_angstrom": 1.4, "bonds": "C at 1.35, Hf at 2.22, Hf at 2.30, Hf at 2.31 Å"}], "other_minima": [{"uncorrected_energy_over_this_in_hse06_ev": 0.87, "unpaired_electrons": 1}], "unpaired_electrons_tried_in_either_method": [1], "starts": {"HSE06": 2, "r²SCAN": 24}, "largest_force_ev_per_angstrom": 0.017, "relaxed_positions_of_atoms_that_moved_over_0.15_angstrom": {"Hf1": [4.8, 5.28, 3.29], "Hf3": [10.91, 9.47, 4.71], "Hf6": [1.01, 0.57, 3.69], "Hf7": [6.02, 2.86, 9.31], "Hf8": [9.81, 2.93, 8.13], "Hf9": [2.08, 3.46, 8.82], "Hf10": [10.6, 4.05, 4.53], "Hf13": [7.56, 6.38, 8.58], "Hf14": [3.94, 2.75, 0.78], "Hf15": [2.75, 3.23, 5.18], "Hf17": [4.86, 7.15, 6.15], "Hf18": [10.05, 5.84, 1.72], "Hf34": [6.79, 3.97, 5.98], "Hf36": [8.69, 6.91, 5.45], "O37": [8.76, 4.51, 0.93], "O40": [9.0, 5.51, 3.76], "O43": [5.42, 6.38, 1.67], "O45": [9.15, 8.54, 4.28], "O46": [0.97, 2.27, 4.85], "O47": [3.93, 3.08, 9.59], "O48": [6.1, 7.62, 7.72], "O57": [9.12, 7.32, 9.58], "O59": [9.35, 2.62, 3.62], "O61": [0.17, 4.11, 8.11], "O62": [4.44, 3.38, 3.96], "O65": [0.15, 5.38, 0.51], "O68": [5.42, 5.37, 5.36], "O69": [10.19, 1.41, 6.78], "O70": [8.94, 3.4, 6.09], "O71": [6.7, 8.17, 5.28], "O72": [6.65, 7.19, 10.55], "O73": [10.37, 2.47, -0.49], "O74": [5.43, 10.36, 7.39], "O75": [10.45, 5.88, 5.61], "O79": [8.77, 7.9, 7.19], "O81": [1.42, 4.75, 4.85], "O82": [3.81, 8.71, 5.44], "O84": [7.61, 5.68, 6.63], "O86": [3.5, 4.53, 1.85], "O87": [3.68, 6.62, 4.16], "O88": [0.91, 1.79, 8.88], "O89": [6.91, 4.83, 3.19], "O90": [5.9, 3.55, 0.7], "O92": [2.73, 3.89, 6.98], "O93": [9.04, 4.86, 8.68], "O97": [11.02, 1.27, 1.67], "O100": [5.79, 3.25, 7.41], "O102": [1.6, 10.67, 5.63], "O103": [6.9, 2.21, 5.05], "O106": [7.96, 6.54, 2.12], "O108": [10.93, 4.27, 2.53], "C109": [7.79, 5.82, 3.24]}}, {"charge": "+2", "unpaired_electrons": 0, "carriers": "on or beside the defect", "lowest_of_the_charges_tried_at_fermi_levels": "above 2.99 eV and below 3.47 eV", "formation_energy_in_r2scan_ev": -1.15, "correction_included_in_hse06_ev": 0.49, "bonds_of_the_added_C": "O at 1.27, O at 1.31, Hf at 2.41 Å", "unpaired_electrons_tried_in_either_method": [0, 2], "starts": {"HSE06": 2, "r²SCAN": 39}, "largest_force_ev_per_angstrom": 0.028, "relaxed_positions_of_atoms_that_moved_over_0.15_angstrom": {"Hf1": [4.76, 5.26, 3.26], "Hf3": [10.88, 9.44, 4.69], "Hf6": [1.01, 0.56, 3.7], "Hf7": [6.01, 2.87, 9.33], "Hf8": [9.81, 2.91, 8.16], "Hf9": [2.06, 3.44, 8.84], "Hf10": [10.6, 4.02, 4.55], "Hf13": [7.52, 6.41, 8.61], "Hf14": [3.96, 2.76, 0.79], "Hf15": [2.77, 3.2, 5.21], "Hf19": [1.28, 6.18, 6.26], "Hf34": [6.84, 3.96, 6.05], "Hf36": [8.63, 6.9, 5.47], "O37": [8.75, 4.4, 0.93], "O40": [8.76, 5.37, 3.7], "O45": [9.14, 8.49, 4.26], "O46": [0.97, 2.26, 4.86], "O47": [3.91, 3.06, 9.6], "O48": [6.08, 7.63, 7.65], "O50": [6.54, 4.87, 9.54], "O57": [9.12, 7.31, 9.57], "O59": [9.33, 2.59, 3.66], "O61": [0.16, 4.1, 8.09], "O62": [4.39, 3.34, 3.92], "O65": [0.12, 5.4, 0.54], "O68": [5.39, 5.31, 5.35], "O69": [10.19, 1.39, 6.78], "O70": [8.95, 3.37, 6.14], "O71": [6.7, 8.07, 5.2], "O73": [10.38, 2.45, -0.46], "O74": [5.42, 10.38, 7.4], "O75": [10.4, 5.9, 5.49], "O79": [8.76, 7.9, 7.16], "O81": [1.43, 4.73, 4.9], "O82": [3.82, 8.69, 5.45], "O84": [7.58, 5.69, 6.7], "O86": [3.46, 4.55, 1.85], "O87": [3.68, 6.61, 4.17], "O88": [0.89, 1.78, 8.89], "O89": [6.84, 4.64, 2.93], "O90": [5.86, 3.57, 0.69], "O92": [2.76, 3.83, 7.01], "O93": [9.04, 4.84, 8.71], "O95": [10.17, 9.72, -0.14], "O100": [5.74, 3.21, 7.46], "O102": [1.6, 10.65, 5.63], "O103": [6.88, 2.17, 5.12], "O108": [10.85, 4.29, 2.59], "C109": [7.62, 4.77, 3.92]}}, {"charge": "+1", "unpaired_electrons": 1, "carriers": "on or beside the defect", "lowest_of_the_charges_tried_at_fermi_levels": "above 3.47 eV and below 3.63 eV", "formation_energy_in_r2scan_ev": 1.46, "correction_included_in_hse06_ev": 0.15, "bonds_of_the_added_C": "O at 1.33, O at 1.39, Hf at 2.26, Hf at 2.50 Å", "atoms_with_most_spin": [{"atom": "C109", "spin": 0.55}, {"atom": "O89", "spin": 0.13, "from_the_added_atom_angstrom": 1.3, "bonds": "C at 1.33, Hf at 2.13, Hf at 2.35 Å"}], "unpaired_electrons_tried_in_either_method": [1], "starts": {"HSE06": 2, "r²SCAN": 32}, "largest_force_ev_per_angstrom": 0.021, "relaxed_positions_of_atoms_that_moved_over_0.15_angstrom": {"Hf1": [4.82, 5.27, 3.26], "Hf6": [1.01, 0.55, 3.71], "Hf7": [6.03, 2.89, 9.35], "Hf8": [9.78, 2.92, 8.15], "Hf9": [2.07, 3.44, 8.84], "Hf10": [10.6, 4.05, 4.47], "Hf13": [7.51, 6.44, 8.63], "Hf14": [3.96, 2.77, 0.81], "Hf15": [2.76, 3.22, 5.18], "Hf19": [1.24, 6.18, 6.27], "Hf32": [6.92, 5.33, 0.79], "Hf34": [6.82, 4.0, 6.02], "Hf36": [8.56, 6.78, 5.39], "O37": [8.76, 4.39, 0.93], "O40": [9.01, 5.39, 3.61], "O46": [0.98, 2.27, 4.84], "O47": [3.93, 3.09, 9.61], "O48": [6.04, 7.63, 7.68], "O50": [6.54, 4.89, 9.6], "O57": [9.13, 7.33, 9.58], "O59": [9.36, 2.58, 3.66], "O61": [0.16, 4.09, 8.12], "O62": [4.39, 3.34, 3.89], "O65": [0.15, 5.4, 0.53], "O68": [5.31, 5.28, 5.39], "O69": [10.18, 1.39, 6.78], "O70": [8.92, 3.37, 6.17], "O71": [6.63, 8.12, 5.23], "O72": [6.53, 7.34, 10.38], "O74": [5.42, 10.38, 7.4], "O75": [10.38, 5.85, 5.58], "O79": [8.68, 7.87, 7.16], "O81": [1.43, 4.76, 4.87], "O84": [7.53, 5.67, 6.78], "O86": [3.49, 4.57, 1.84], "O87": [3.75, 6.67, 4.14], "O88": [0.91, 1.77, 8.9], "O89": [6.87, 4.76, 3.06], "O90": [5.88, 3.56, 0.75], "O92": [2.74, 3.81, 7.01], "O93": [9.03, 4.84, 8.74], "O100": [5.8, 3.24, 7.47], "O103": [6.89, 2.21, 5.08], "O108": [10.94, 4.23, 2.5], "C109": [7.69, 5.21, 4.01]}}, {"charge": "0", "unpaired_electrons": 0, "carriers": "on or beside the defect", "formation_energy_in_r2scan_ev": 4.29, "bonds_of_the_added_C": "O at 1.27, Hf at 2.31, Hf at 2.77 Å", "unpaired_electrons_tried_in_either_method": [0, 2], "starts": {"HSE06": 1, "r²SCAN": 39}, "largest_force_ev_per_angstrom": 0.048, "relaxed_positions_of_atoms_that_moved_over_0.15_angstrom": {"Hf1": [4.83, 5.25, 3.25], "Hf3": [10.9, 9.46, 4.7], "Hf7": [5.91, 2.83, 9.5], "Hf8": [9.49, 3.0, 8.18], "Hf12": [7.33, 9.7, 3.94], "Hf17": [5.0, 7.04, 5.9], "Hf34": [6.48, 3.82, 6.19], "Hf36": [8.71, 6.71, 5.3], "O40": [9.61, 5.76, 3.68], "O45": [9.14, 8.5, 4.35], "O60": [3.91, 1.62, 5.5], "O61": [0.04, 3.89, 8.6], "O62": [4.3, 3.22, 3.52], "O67": [7.23, 9.27, 1.93], "O68": [4.71, 4.8, 5.51], "O70": [8.46, 3.27, 6.45], "O71": [6.65, 8.3, 5.26], "O75": [10.54, 5.53, 5.85], "O79": [8.66, 7.76, 7.11], "O82": [3.87, 8.72, 5.48], "O84": [7.11, 5.74, 6.49], "O86": [3.44, 4.72, 1.78], "O87": [3.79, 6.69, 4.13], "O89": [6.88, 4.79, 3.62], "O90": [5.87, 3.61, 0.84], "O96": [8.04, 10.72, 5.59], "O100": [5.55, 2.95, 7.59], "O103": [6.81, 2.31, 4.95], "C109": [6.86, 5.94, 4.16]}}, {"charge": "−1", "unpaired_electrons": 1, "carriers": "on or beside the defect", "lowest_of_the_charges_tried_at_fermi_levels": "above 3.63 eV and below 3.81 eV", "formation_energy_in_r2scan_ev": 7.0, "correction_included_in_hse06_ev": 0.0, "bonds_of_the_added_C": "O at 1.35, Hf at 2.24, Hf at 2.33, Hf at 2.34 Å", "atoms_with_most_spin": [{"atom": "C109", "spin": 0.56}, {"atom": "O89", "spin": 0.2, "from_the_added_atom_angstrom": 1.3, "bonds": "C at 1.35, Hf at 2.14, Hf at 2.22 Å"}], "unpaired_electrons_tried_in_either_method": [1, 3], "starts": {"HSE06": 1, "r²SCAN": 34}, "largest_force_ev_per_angstrom": 0.034, "relaxed_positions_of_atoms_that_moved_over_0.15_angstrom": {"Hf7": [5.92, 2.87, 9.36], "Hf8": [9.43, 3.03, 8.13], "Hf18": [9.94, 5.9, 1.71], "Hf34": [6.5, 3.96, 5.99], "Hf36": [8.6, 6.58, 5.25], "O37": [8.78, 4.36, 0.87], "O40": [9.7, 5.81, 3.65], "O47": [3.86, 3.11, 9.66], "O61": [0.0, 3.89, 8.63], "O62": [4.49, 3.28, 3.75], "O70": [8.46, 3.3, 6.41], "O71": [6.64, 8.14, 5.19], "O75": [10.51, 5.49, 5.84], "O79": [8.64, 7.74, 7.07], "O86": [3.53, 4.59, 1.81], "O89": [7.0, 4.74, 2.88], "O90": [5.89, 3.51, 0.7], "O92": [2.27, 4.07, 7.03], "O100": [5.57, 3.07, 7.46], "O103": [6.87, 2.26, 4.95], "C109": [7.04, 5.26, 4.12]}}, {"charge": "−2", "unpaired_electrons": 0, "carriers": "on or beside the defect", "lowest_of_the_charges_tried_at_fermi_levels": "above 3.81 eV and below 4.56 eV", "formation_energy_in_r2scan_ev": 10.01, "correction_included_in_hse06_ev": 0.2, "bonds_of_the_added_C": "O at 1.44, Hf at 2.16, Hf at 2.16, Hf at 2.27 Å", "other_minima": [{"uncorrected_energy_over_this_in_hse06_ev": 0.27, "unpaired_electrons": 0}], "unpaired_electrons_tried_in_either_method": [0, 2], "starts": {"HSE06": 2, "r²SCAN": 46}, "largest_force_ev_per_angstrom": 0.054, "relaxed_positions_of_atoms_that_moved_over_0.15_angstrom": {"Hf1": [4.99, 5.22, 3.33], "Hf7": [5.91, 2.89, 9.33], "Hf8": [9.41, 3.04, 8.14], "Hf23": [10.36, 8.92, 8.25], "Hf32": [6.94, 5.28, 0.78], "Hf34": [6.54, 3.95, 5.96], "O37": [8.83, 4.38, 0.86], "O40": [9.76, 5.87, 3.81], "O47": [3.83, 3.12, 9.67], "O62": [4.47, 3.25, 3.73], "O70": [8.46, 3.3, 6.41], "O71": [6.63, 8.16, 5.17], "O79": [8.59, 7.74, 7.02], "O84": [6.95, 5.81, 6.62], "O86": [3.56, 4.59, 1.79], "O89": [6.95, 4.6, 2.81], "O90": [5.9, 3.49, 0.66], "O95": [10.08, 9.94, 0.21], "O98": [1.42, 9.22, 8.34], "O100": [5.53, 3.06, 7.45], "C109": [7.0, 5.19, 4.12]}}, {"charge": "−3", "unpaired_electrons": 1, "carriers": "on or beside the defect", "formation_energy_in_r2scan_ev": 14.14, "correction_included_in_hse06_ev": 0.5, "bonds_of_the_added_C": "Hf at 2.16, Hf at 2.27, Hf at 2.31, Hf at 2.38 Å", "atoms_with_most_spin": [{"atom": "C109", "spin": 0.68}], "other_minima": [{"uncorrected_energy_over_this_in_hse06_ev": 0.34, "unpaired_electrons": 1}], "unpaired_electrons_tried_in_either_method": [1], "starts": {"HSE06": 2, "r²SCAN": 36}, "largest_force_ev_per_angstrom": 0.026, "relaxed_positions_of_atoms_that_moved_over_0.15_angstrom": {"Hf1": [4.97, 5.45, 3.36], "Hf7": [5.97, 2.9, 9.3], "Hf12": [7.08, 9.51, 3.94], "Hf17": [5.0, 7.21, 5.94], "Hf18": [9.94, 5.88, 1.71], "Hf29": [7.3, 9.53, 7.21], "Hf34": [6.61, 4.0, 5.84], "Hf36": [7.91, 6.6, 4.43], "O40": [9.73, 5.76, 3.74], "O43": [5.44, 6.32, 1.56], "O47": [3.91, 3.16, 9.64], "O48": [5.94, 7.61, 7.74], "O54": [10.76, 0.05, 9.28], "O57": [8.87, 6.65, 10.17], "O62": [4.6, 3.37, 3.87], "O63": [5.47, 10.6, 4.64], "O65": [0.22, 5.46, 0.54], "O68": [4.83, 5.16, 5.62], "O71": [7.01, 8.29, 5.67], "O72": [6.46, 7.29, 10.42], "O75": [10.92, 5.01, 6.04], "O76": [7.93, 2.13, 9.0], "O79": [8.68, 8.04, 7.99], "O83": [8.56, -0.53, 8.3], "O84": [7.39, 5.84, 6.33], "O86": [3.57, 4.57, 1.88], "O87": [3.51, 6.59, 4.09], "O89": [6.92, 4.86, 3.88], "O90": [5.95, 3.64, 0.72], "O93": [8.94, 5.03, 8.29], "O95": [10.1, 9.66, -0.21], "O96": [8.02, 10.67, 5.6], "O100": [5.73, 3.15, 7.4], "O106": [8.05, 6.69, 1.85], "C109": [6.02, 7.51, 3.89]}}, {"charge": "−4", "unpaired_electrons": 0, "carriers": "on or beside the defect", "lowest_of_the_charges_tried_at_fermi_levels": "above 4.56 eV", "formation_energy_in_r2scan_ev": 17.4, "correction_included_in_hse06_ev": 1.15, "bonds_of_the_added_C": "Hf at 2.06, Hf at 2.22, Hf at 2.24, Hf at 2.28 Å", "unpaired_electrons_tried_in_either_method": [0], "starts": {"HSE06": 1, "r²SCAN": 40}, "largest_force_ev_per_angstrom": 0.046, "relaxed_positions_of_atoms_that_moved_over_0.15_angstrom": {"Hf1": [5.08, 5.18, 3.45], "Hf3": [10.85, 9.47, 4.7], "Hf7": [5.83, 2.83, 9.39], "Hf8": [9.38, 3.08, 8.15], "Hf10": [10.81, 4.23, 4.23], "Hf12": [7.31, 9.86, 3.92], "Hf13": [7.19, 6.49, 8.67], "Hf14": [3.82, 2.81, 1.08], "Hf15": [2.87, 3.38, 5.16], "Hf17": [5.18, 7.05, 6.03], "Hf18": [9.91, 5.85, 1.64], "Hf23": [10.49, 9.02, 8.56], "Hf26": [8.77, 1.57, 5.29], "Hf30": [5.4, 1.66, 3.94], "Hf32": [6.88, 4.91, 1.04], "Hf34": [6.48, 4.1, 6.16], "Hf36": [8.56, 6.76, 5.15], "O37": [8.78, 4.23, 0.98], "O39": [5.59, 0.87, 10.0], "O40": [9.55, 5.76, 3.59], "O45": [9.09, 8.6, 4.27], "O46": [1.06, 2.37, 4.71], "O47": [3.78, 3.11, 9.65], "O48": [6.02, 8.0, 7.72], "O50": [6.46, 4.78, 9.81], "O62": [4.04, 3.16, 3.34], "O63": [5.52, 10.77, 4.4], "O67": [7.29, 9.34, 1.93], "O68": [4.56, 4.44, 5.39], "O71": [6.59, 8.54, 5.26], "O72": [6.47, 7.59, 10.26], "O75": [10.52, 5.53, 5.81], "O78": [7.19, 0.68, 3.15], "O79": [8.42, 7.52, 7.02], "O81": [1.57, 4.93, 4.61], "O82": [3.82, 8.78, 5.53], "O84": [5.9, 5.61, 7.43], "O85": [2.31, 1.45, 2.1], "O86": [3.6, 4.76, 1.64], "O87": [3.92, 6.72, 4.22], "O89": [6.54, 4.02, 2.81], "O90": [5.79, 3.19, 0.63], "O92": [2.18, 4.02, 6.97], "O96": [8.07, 10.81, 5.58], "O100": [5.56, 2.93, 7.5], "O103": [6.8, 2.31, 5.11], "O106": [8.16, 6.57, 1.1], "C109": [6.7, 5.91, 4.88]}}]}